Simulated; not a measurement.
{"formula": "Na2AgPbF6", "space_group": "R3", "property": "Bader charges", "method": {"name": "r²SCAN, with Bader's analysis of the density", "program": "our DFT code", "known_error": "In our tests on over 100 crystals, our DFT code's and VASP's mean charges of an element differed by 0.01 e in the median, and by about 0.3 e at most, in perchlorates, where our DFT code's match a calculation with all the electrons."}, "notes": ["A Bader charge is not an oxidation state: in a salt it's usually smaller, and in an alloy it also counts how the atoms share the space.", "Our own script averages the atoms' charges, and gives any maximum of the density on a bond between two like atoms of a non-metal or metalloid to those atoms.", "Electrons between the atoms, as in an electride, count as an atom's unless the density has a maximum there.", "The values leave out spin–orbit coupling."], "caution": "The crystal's structure or ground state is in some doubt; see the notes after the results.", "values": {"mean_charges_e": {"Na": 0.9, "Ag": 0.97, "Pb": 1.81, "F": -0.77}, "mean_basin_volumes_Å3": {"Na": 8.3, "Ag": 18.4, "Pb": 19.5, "F": 16.3}}, "structure": {"cell": {"a": 5.866, "c": 15.359}, "sites": [["Na", "3a", 0, 0, 0], ["Na", "3a", 0, 0, 0.5001], ["Ag", "3a", 0, 0, 0.2097], ["Pb", "3a", 0, 0, 0.711], ["F", "9b", 0.0362, 0.6623, 0.7725], ["F", "9b", 0.0441, 0.3779, 0.2757]], "relaxed_in": "r²SCAN", "starting_structure": "a calculated one from the Alexandria database"}, "ground_state": {"method": "r²SCAN", "program": "our DFT code", "energy_above_hull_meV_per_atom": 65, "magnetic_order": "none"}, "notes_on_the_results": {"notes": ["The remaining notes are on the crystal's structure and ground state.", "In our runs, under 1% of the halogen-rich crystals that began from a measured structure were metals without moments. So the real crystal may distort, split its valences or take moments, and have a gap, though HSE06 seldom opened one in such a metal's own structure."]}, "run_times": {"this_property": ["Our DFT code, r²SCAN single point with Bader charges (10 atoms, 9×9×9 k-mesh): 8 s on 16 vCPUs (AMD EPYC)."]}}